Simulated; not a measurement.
{"formula": "CaMoO3", "space_group": "Pnma", "property": "phonon spectrum", "method": {"name": "harmonic phonons by finite displacements in r²SCAN+U", "program": "The DFT code for the forces and phonopy 4.13 for the interpolation, with our own scripts for the force constants and sums", "known_error": "In our tests of r²SCAN on magnetic insulators, mostly with a U, the highest optical frequency at Γ, without any longitudinal shift, was typically 1% from the measured one and at worst 35% (17 crystals), and the entropy, which lacks the spins' part, up to 22% too low (4)."}, "notes": ["The force constants are from frozen waves at 8 distinct wavevectors, on a superlattice that is at least 10 Å across.", "The LO–TO splitting is from Born charges and ε∞ found by perturbation theory with PBEsol+U, on the crystal as relaxed in PBEsol+U, with a U of 4.38 eV on Mo, so the longitudinal modes and the highest frequency are less sure than the rest.", "The sums over the modes are given whether or not the crystal survives to each temperature, and leave out anharmonicity, thermal expansion and the spins' part.", "An instability between the calculated wavevectors could be missed, as could a weak one to a uniform strain.", "The Debye temperature is that of a Debye spectrum with the same mean frequency, and can lie far from the usual one, which rests on the sound waves.", "The dispersion's lines are in the reciprocal axes of the conventional cell, and run from Γ up to the wave that doubles the primitive cell. A point with * is interpolated, which is least sure for the lowest branches, and can make a real mode imaginary. At ζ = 0 the longitudinal modes have their shift for that direction.", "Wavevectors q are in the reciprocal axes of the conventional cell.", "The remaining notes are on the crystal's structure and ground state.", "A real form can lie above another if it is made at high pressure or temperature. DFT can also misrank two forms, as r²SCAN puts rutile above anatase, and hcp Co above bcc.", "The gap in r²SCAN+U may be too narrow, but a U on Mo or W can also open a gap in a crystal that is really a metal.", "r²SCAN+U can choose the wrong magnetic order, or give one to a crystal that really has none."], "caution": "The crystal's structure or ground state is in some doubt; see the notes after the results.", "values": {"has_imaginary_modes": false, "highest_frequency_cm-1": 782, "optical_frequencies_at_gamma_cm-1": [101, 131, 144, 155, 160, 162, 168, 169, 175, 177, 180, 180, 205, 218, 220, 227, 237, 238, 245, 251, 257, 268, 280, 283, 284, 290, 293, 296, 316, 333, 344, 351, 351, 352, 353, 364, 384, 384, 390, 391, 419, 421, 424, 438, 480, 503, 506, 523, 531, 534, 536, 606, 624, 644, 736, 755, 782], "frequencies_at_zone_boundary_cm-1": {"q = (0, 1/2, 0)": [72, 72, 84, 84, 142, 142, 159, 159, 160, 160, 188, 188, 190, 190, 191, 191, 218, 218, 233, 233, 237, 237, 244, 244, 267, 267, 282, 282, 313, 313, 315, 315, 344, 344, 356, 356, 358, 358, 372, 372, 402, 402, 414, 414, 420, 420, 455, 455, 520, 520, 521, 521, 580, 580, 634, 634, 747, 747, 759, 759], "q = (1/2, 0, 1/2)": [91, 91, 111, 111, 146, 146, 148, 148, 149, 149, 161, 161, 181, 181, 196, 196, 197, 197, 217, 217, 226, 226, 233, 233, 251, 251, 284, 284, 313, 313, 315, 315, 322, 322, 348, 348, 360, 360, 388, 388, 401, 401, 411, 411, 456, 456, 473, 473, 504, 504, 529, 529, 538, 538, 615, 615, 727, 727, 770, 770], "q = (0, 0, 1/2)": [101, 101, 113, 113, 140, 140, 147, 147, 157, 157, 157, 157, 195, 195, 208, 208, 211, 211, 218, 218, 226, 226, 246, 246, 269, 269, 272, 272, 303, 303, 313, 313, 345, 345, 351, 351, 353, 353, 366, 366, 381, 381, 415, 415, 456, 456, 470, 470, 526, 526, 568, 568, 596, 596, 596, 596, 722, 722, 770, 770], "q = (1/2, 0, 0)": [107, 107, 109, 109, 131, 131, 141, 141, 148, 148, 179, 179, 186, 186, 191, 191, 209, 209, 231, 231, 244, 244, 259, 259, 261, 261, 279, 279, 300, 300, 308, 308, 323, 323, 348, 348, 351, 351, 380, 380, 394, 394, 410, 410, 441, 441, 472, 472, 526, 526, 571, 571, 596, 596, 599, 599, 737, 737, 770, 770], "q = (1/2, 1/2, 0)": [113, 113, 113, 113, 135, 135, 135, 135, 162, 162, 162, 162, 210, 210, 210, 210, 224, 224, 224, 224, 243, 243, 243, 243, 271, 271, 271, 271, 309, 309, 309, 309, 326, 326, 326, 326, 373, 373, 373, 373, 399, 399, 399, 399, 453, 453, 453, 453, 568, 568, 568, 568, 597, 597, 597, 597, 755, 755, 755, 755], "q = (0, 1/2, 1/2)": [115, 115, 126, 126, 126, 126, 138, 138, 152, 152, 162, 162, 210, 210, 212, 212, 215, 215, 223, 223, 245, 245, 251, 251, 256, 256, 266, 266, 312, 312, 313, 313, 340, 340, 342, 342, 366, 366, 367, 367, 397, 397, 403, 403, 456, 456, 456, 456, 563, 563, 568, 568, 592, 592, 599, 599, 748, 748, 750, 750], "q = (1/2, 1/2, 1/2)": [120, 120, 120, 120, 142, 142, 142, 142, 156, 156, 156, 156, 184, 184, 184, 184, 200, 200, 200, 200, 233, 233, 233, 233, 278, 278, 278, 278, 306, 306, 306, 306, 353, 353, 353, 353, 374, 374, 374, 374, 395, 395, 395, 395, 465, 465, 465, 465, 521, 521, 521, 521, 595, 595, 595, 595, 750, 750, 750, 750]}, "dispersion_cm-1": {"(ζ, 0, 0)": {"ζ = 0": [0, 0, 0, 101, 131, 144, 155, 160, 162, 168, 169, 175, 177, 180, 180, 205, 218, 227, 233, 237, 238, 245, 251, 257, 280, 283, 284, 286, 290, 293, 297, 316, 334, 344, 351, 351, 353, 364, 384, 385, 390, 391, 395, 419, 424, 431, 438, 482, 503, 506, 523, 531, 534, 606, 624, 644, 725, 736, 755, 782], "ζ = 1/4*": [58, 64, 110, 113, 138, 138, 139, 153, 157, 158, 160, 172, 177, 177, 187, 205, 209, 218, 227, 236, 243, 244, 248, 265, 268, 277, 284, 289, 300, 300, 309, 309, 326, 330, 344, 344, 356, 359, 373, 384, 391, 405, 405, 412, 430, 432, 456, 481, 518, 530, 533, 540, 552, 605, 616, 634, 730, 738, 757, 781], "ζ = 1/2": [107, 107, 109, 109, 131, 131, 141, 141, 148, 148, 179, 179, 186, 186, 191, 191, 209, 209, 231, 231, 244, 244, 259, 259, 261, 261, 279, 279, 300, 300, 308, 308, 323, 323, 348, 348, 351, 351, 380, 380, 394, 394, 410, 410, 441, 441, 472, 472, 526, 526, 571, 571, 596, 596, 599, 599, 737, 737, 770, 770]}, "(0, ζ, 0)": {"ζ = 0": [0, 0, 0, 101, 138, 144, 155, 160, 162, 168, 169, 175, 177, 180, 188, 205, 218, 220, 227, 237, 238, 245, 251, 268, 280, 283, 284, 290, 293, 297, 297, 333, 334, 344, 351, 351, 352, 353, 384, 385, 390, 391, 419, 421, 422, 424, 438, 480, 503, 506, 523, 531, 536, 606, 624, 644, 717, 736, 755, 782], "ζ = 1/4*": [37, 43, 87, 96, 120, 147, 149, 158, 163, 171, 180, 180, 183, 185, 201, 203, 208, 214, 222, 234, 234, 244, 260, 263, 268, 275, 277, 289, 303, 304, 305, 327, 338, 349, 350, 350, 356, 360, 371, 385, 393, 399, 417, 418, 419, 433, 434, 472, 510, 511, 528, 532, 543, 601, 627, 641, 728, 742, 754, 776], "ζ = 1/2": [72, 72, 84, 84, 142, 142, 159, 159, 160, 160, 188, 188, 190, 190, 191, 191, 218, 218, 233, 233, 237, 237, 244, 244, 267, 267, 282, 282, 313, 313, 315, 315, 344, 344, 356, 356, 358, 358, 372, 372, 402, 402, 414, 414, 420, 420, 455, 455, 520, 520, 521, 521, 580, 580, 634, 634, 747, 747, 759, 759]}, "(0, 0, ζ)": {"ζ = 0": [0, 0, 0, 101, 131, 144, 155, 160, 164, 168, 169, 175, 177, 180, 180, 218, 220, 220, 227, 237, 238, 245, 251, 257, 268, 283, 284, 286, 293, 296, 300, 316, 333, 344, 351, 351, 352, 353, 364, 385, 385, 390, 419, 419, 421, 438, 451, 480, 503, 506, 523, 534, 536, 606, 624, 644, 694, 736, 755, 782], "ζ = 1/4*": [51, 66, 106, 117, 136, 143, 143, 150, 154, 157, 166, 173, 179, 186, 196, 197, 217, 220, 223, 223, 234, 241, 255, 257, 263, 268, 284, 293, 296, 309, 310, 312, 324, 344, 349, 352, 352, 356, 362, 377, 381, 388, 414, 420, 431, 457, 461, 475, 520, 526, 533, 541, 554, 607, 612, 632, 704, 734, 757, 780], "ζ = 1/2": [101, 101, 113, 113, 140, 140, 147, 147, 157, 157, 157, 157, 195, 195, 208, 208, 211, 211, 218, 218, 226, 226, 246, 246, 269, 269, 272, 272, 303, 303, 313, 313, 345, 345, 351, 351, 353, 353, 366, 366, 381, 381, 415, 415, 456, 456, 470, 470, 526, 526, 568, 568, 596, 596, 596, 596, 722, 722, 770, 770]}}, "density_of_states": {"bin_width_cm-1": 40, "percent_of_modes": [0, 1, 5, 11, 9, 11, 9, 9, 8, 9, 4, 6, 1, 6, 3, 3, 0, 0, 4, 2]}, "mean_frequency_cm-1": 339, "mean_frequency_by_element_cm-1": {"Ca": 205, "Mo": 248, "O": 414}, "debye_temperature_of_the_mean_frequency_K": 651, "widest_gap_cm-1": 50, "branch_groups": [{"branches": 48, "range_cm-1": [0, 482], "kinetic_energy_percent": {"O": 51, "Ca": 25, "Mo": 24}}, {"branches": 8, "range_cm-1": [503, 644], "kinetic_energy_percent": {"O": 96}}, {"branches": 4, "range_cm-1": [694, 782], "kinetic_energy_percent": {"O": 96}}], "zero_point_energy_meV_per_atom": 63.1, "vibrational_free_energy_meV_per_atom": {"50 K": 63, "100 K": 62, "200 K": 54, "298 K": 37, "600 K": -49, "1000 K": -219}, "vibrational_entropy_J_per_K_mol_atoms": {"50 K": 0.7, "100 K": 4.0, "200 K": 12.1, "298 K": 19.3, "600 K": 34.5, "1000 K": 46.7}, "isochoric_heat_capacity_J_per_K_mol_atoms": {"50 K": 2.2, "100 K": 7.8, "200 K": 15.8, "298 K": 19.6, "600 K": 23.3, "1000 K": 24.3}, "isochoric_specific_heat_at_298_K_J_per_g_K": 0.533, "mean_on_site_force_constant_N_per_m": {"Ca": 115, "Mo": 433, "O": 191}, "rms_displacement_along_one_axis_at_298_K_Å": {"Ca": 0.082, "Mo": 0.053, "O": 0.08}, "rms_displacement_along_one_axis_at_0_K_Å": {"Ca": 0.049, "Mo": 0.03, "O": 0.057}, "rms_displacement_by_axis_at_298_K_Å": {"Ca": {"a": 0.077, "b": 0.088, "c": 0.082}, "Mo": {"a": 0.051, "b": 0.055, "c": 0.054}, "O": {"a": 0.079, "b": 0.082, "c": 0.08}}}, "measured": ["Measured: standard entropy 24.7 cal/(mol K) (298 K).", "Measured: standard entropy 103.3 J/(mol K), or 20.66 J/(K·mol of atoms)."], "structure": {"cell": {"a": 5.666, "b": 7.728, "c": 5.479}, "sites": [["Ca", "4c", 0.054, 0.25, 0.4831], ["Mo", "4a", 0, 0, 0], ["O", "4c", 0.47, 0.25, 0.5969], ["O", "8d", 0.2102, 0.5517, 0.6932]], "relaxed_in": "r²SCAN+U (U = 2.7 eV on Mo)", "starting_structure": "a measured one from the Crystallography Open Database"}, "ground_state": {"method": "r²SCAN+U", "program": "dft", "energy_above_hull_meV_per_atom": 6, "magnetic_order": "antiferromagnetic", "kind_of_order_is_decided_in_this_method": false}, "notes_on_the_results": {"notes": ["The optical frequencies at Γ are without the shift of the longitudinal modes, which takes none above the highest.", "The zone's boundary is listed only where a wave doubles the cell. The softest mode there has 52% of its kinetic energy on Mo, 26% on O and 22% on Ca, and moves the atoms mostly along c.", "The forces are those of its calculated antiferromagnetic order at 0 K.", "The remaining notes are on the crystal's structure and ground state.", "The crystal lies 6 meV per atom above another structure of this formula, one from the Materials Project in space group P2_1/c, which starts out like this one and relaxes to a lower minimum.", "Against the structure on which the magnetic orders were first compared, the lowest one's relaxation strains the crystal by up to 2.0% and shifts atoms by up to 0.06 Å."]}, "run_times": {"this_property": ["r²SCAN+U single point, 81 runs (spin-polarised): from 25 s (20 atoms, 128 k-points) to 2.3 min (40 atoms, 4×4×4 k-mesh) on 16 vCPUs (AMD EPYC), summing to 1.9 h.", "PBEsol+U single point, 4 runs (20 atoms, spin-polarised): from 8 s (24 k-points, light settings) to 22 s (36 k-points) on 4 vCPUs, summing to 61 s.", "PBEsol+U single point (20 atoms, 180 k-points, spin-polarised): 15 s on 16 vCPUs (AMD EPYC).", "PBEsol+U search for the lowest filling of the orbitals, 2 runs (20 atoms, 18 k-points, spin-polarised, light settings): 7 s to 2.0 min each on 4 vCPUs.", "PBEsol+U relaxation (20 atoms, 36 k-points, spin-polarised, 7 steps): 10 s on 16 vCPUs (AMD EPYC).", "PBEsol+U single point with band energies, 3 runs (20 atoms, 180 k-points, spin-polarised): from 15 s (bands at 9 k-points) to 35 s (bands at 101 k-points) on 16 vCPUs (AMD EPYC), summing to 67 s.", "PBEsol+U DFPT permittivity and Born charges with their ground state (20 atoms, 96 k-points, 384-point k-mesh for the field's response in a reduced basis, spin-polarised): 4.5 min on 16 vCPUs (AMD EPYC).", "phonopy, phonon spectrum and thermal properties from given force constants (20 atoms): 5 s on 4 vCPUs (AMD EPYC).", "phonopy, phonon density of states from given force constants (20 atoms): 3 s on 4 vCPUs (AMD EPYC).", "phonopy, phonon dispersion from given force constants (20 atoms): 2 s on 4 vCPUs (AMD EPYC).", "Together these used 33 vCPU-hours."]}}